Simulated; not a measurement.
{"property": "binding of a point defect to a dislocation", "host": "AlAs", "host_structure": "zinc-blende", "dislocation": "90° Shockley partial", "burgers_vector": "1/6⟨112⟩, 2.32 Å long", "line": "⟨110⟩", "glide_plane": "{111}", "core": "Al core", "form": "glide set, with the double-period reconstruction", "defect": "In in place of Al", "series": ["Substitutes for Al, and its vacancy, at the 90° Shockley partial (Al core; double period) in AlAs, by defect", "In in place of Al at the dislocations of AlAs, by dislocation"], "definition": "The defect's energy in the perfect crystal less that at its best place found at the core, each over the same cell without it, so that a positive value means attraction. The defect is defined by the atoms added and removed, and may take any shape. The main value has the Fermi level at the middle of each method's own gap, and on each side the charge that HSE06 makes stable there, among those found. The cores' own bands keep their filling.", "cell": "A periodic cell of 576 atoms, 16.1 Å long along the line, has two straight dislocations of opposite sign, joined by a ribbon of intrinsic stacking fault. Each lies 20 Å from the nearest other, and the cell was strained to cancel its mean stress, except along the line. The two cores are chemically unlike, and can carry opposite charges, which shifts each one's electrostatic potential. One dislocation takes the defect.", "method": "Plane-wave PAW DFT in our DFT code, at 0 K, with no vibrations or spin–orbit coupling. Every run has a cutoff of 330 eV (the middle of its fade, and below the program's default for many elements), with our DFT code's larger frozen core for As, and Gaussian smearing of 0.01 eV. r²SCAN relaxed the structures, at its own lattice. The values in HSE06 and a dielectric-dependent r²SCAN hybrid (12.1% exact exchange, which is 1/ε∞ in r²SCAN) are single points on those. Each supercell's energy follows our DFT code's search for lower electronic states, magnetic ones included. The reference is a perfect supercell of 576 atoms with the same length along the line. Forces are under 0.02 eV/Å, at the k-point (¼, ¼, ¼). Charged cells have Kumagai and Oba's correction, with r²SCAN's static permittivity (a mean of 10.3), and the two cells are aligned by the potential at the atoms farthest from the cores. A charge counts only where our own test finds its carriers bound to the defect, and not spread through the cell or along a core. A carrier that only a hybrid's own relaxation would trap is missed.", "search": "At the core the learned potential PET-MAD made 64 relaxations, from unlike sites and from random leaps. At each charge of the main search another learned potential relaxed 44 starts. DFT relaxed 29 structures: the lowest of those and some sites picked for their strain or bonding, and at other charges its own lowest and some with a bond opened. The perfect crystal was searched likewise, with 4 in DFT.", "known_errors": "This kind of calculation missed its small check against measurements. In Si, r²SCAN binds neutral O 44% and neutral B 90% more strongly than measured, and neutral Au 53% more weakly, though measurements average over sites. A weaker check of sites, mostly against images of nitride alloys, passed with 9 of 10: in eight cases in GaN, AlN and diamond (four from one experiment) r²SCAN puts the solute on the observed side of the core, as its size alone would, and in GaN it picks the dislocation that gathers more Al, but not the one that gathers more Mg. Binding energies in other hosts, and the charge levels, are unchecked. In 15 repeats, a cell with 1.8 times the atoms changed r²SCAN's binding by 0.025 eV (3%) on average, and by up to 0.08 eV (20%) for a charged dopant in GaAs. In 5, a longer line changed it by 0.016 eV (1%) on average. In 29 random cases, two searches from different seeds, one twice as wide and neither with exchanges of atoms, gave main values within 0.05 eV in 25. For a vacancy and an interstitial in SiC they differed by 0.6 and 0.7 eV (19 and 66%). In 6 cases the energy at some charge differed by over 0.1 eV, so the other charges and the levels are less sure. On 67 bindings in 14 semiconductors, r²SCAN in VASP differed by 0.024 eV (2%) on average, and at most by 0.18 eV (43%), for Cu in InP. That leaves out five in which VASP ended in another spin state, and those in which it gave no value. In 58 tests of r²SCAN, PBEsol and RPBE on small cells, these settings gave forces within 0.5% of those at 600 eV with the default cores.", "charge": {"at_the_core": 0, "in_the_perfect_crystal": 0}, "binding_energy_eV": {"r²SCAN": 0.35, "HSE06": 0.3, "dielectric-dependent r²SCAN hybrid": 0.34}, "agreement": "All find attraction. They span 0.05 eV, or 15% of their mean size.", "by_charge": {"+3": {"r²SCAN at the core": "3 As + 1 Al at 2.61–2.79 Å, 1.0 μB, but not stable while the clean core is neutral, so the core itself may hold these carriers", "r²SCAN in the perfect crystal": "not calculated"}, "+2": {"r²SCAN at the core": "3 As + 1 Al at 2.59–2.82 Å, 0.0 μB, but not stable while the clean core is neutral, so the core itself may hold these carriers", "r²SCAN in the perfect crystal": "leaves holes in a band"}, "+1": {"r²SCAN at the core": "3 As + 1 Al at 2.60–2.73 Å, 1.0 μB, but not stable while the clean core is neutral, so the core itself may hold these carriers", "r²SCAN in the perfect crystal": "not calculated"}, "0": {"r²SCAN at the core": "3 As + 1 Al at 2.64–2.66 Å, 0.0 μB", "r²SCAN in the perfect crystal": "4 As at 2.60–2.61 Å, 0.0 μB", "binding_eV": {"r²SCAN": 0.35, "HSE06": 0.3}}, "−2": {"r²SCAN at the core": "changes the other dislocation's bonds, probably by passing carriers to it", "r²SCAN in the perfect crystal": "leaves electrons in a band"}}, "charge_levels": {"about": "Transitions between the charges that count, in eV above the perfect crystal's valence edge, so with no shallow, hydrogen-like ones. HSE06 has only the charges that r²SCAN makes stable in or near its gap, at the core or in the crystal. The core's are given only within the window in which the clean core stays neutral, as judged by the clean array's bands and by opening a bond to trap two carriers. Here it's narrowed by a deeper trap, which separate runs found by relaxing a guest's charged form without the guest.", "r²SCAN": {"crystal's_gap": 1.81, "in_the_perfect_crystal": "none found", "window": [0.81, 1.29], "at_the_core": "none found", "binding_eV_with_the_Fermi_level_at_the_window's_ends": [0.35, 0.35]}, "HSE06": {"crystal's_gap": 2.09, "in_the_perfect_crystal": "none found", "window": [0.97, 1.68], "at_the_core": "none found", "binding_eV_with_the_Fermi_level_at_the_window's_ends": [0.3, 0.3]}}, "by_place": {"about": "r²SCAN's binding at each unlike place that it relaxed, with the charge 0 there and in the perfect crystal. It leaves out 1 where the defect didn't hold that charge or the other dislocation changed, which may be lower.", "columns": ["x from the core's middle (Å)", "y", "the clean site's volume (% over the crystal's)", "nearest atoms", "binding (eV)"], "rows": [[-3.0, 0.6, 5.0, "3 As + 1 Al at 2.64–2.66 Å", 0.35], [0.6, 0.6, 2.3, "3 As + 1 Al at 2.61–2.68 Å", 0.32], [2.7, 0.6, 6.2, "3 As + 1 Al at 2.63–2.66 Å", 0.32], [-0.8, 0.6, 1.8, "3 As + 1 Al at 2.59–2.67 Å", 0.27], [-0.3, -2.8, 6.4, "4 As at 2.62–2.67 Å", 0.22], [9.2, -9.4, 0.0, "4 As at 2.60–2.61 Å", 0.0, "between the dislocations"], [-1.3, 3.8, -5.0, "4 As at 2.59–2.60 Å", -0.12]]}, "structures_in_r²SCAN": {"about": "Of the main states. Atoms are given in Å from the guest, with z along the line, and at the core y normal to {111}. The crystal's nearest neighbours are 2.46 Å apart. A Löwdin charge depends on its basis, and suits only a comparison of the two places.", "clean_core": {"period_ang": 8.03, "in_8.03_ang_of_line": {"rings_of_3_4_5_or_7_atoms": {"5": 4, "7": 8}, "atoms_without_their_four_usual_neighbours": {"Al bonded to 1 Al and 3 As": 4}}, "shortest_and_longest_bonds_ang": {"Al–As": [2.4, 2.6], "Al–Al": [2.57, 2.58]}, "least_and_greatest_bond_angle_deg": [92, 136]}, "at_the_core": {"ang_from_the_core's_middle": 3.0, "side": "the extra half-plane's (compressed)", "clean_site's_Voronoi_volume_percent_over_the_crystal's": 5.0, "clean_site's_neighbours": {"Al": 1, "As": 3}, "electron's_potential_energy_at_the_clean_site_over_the_far_atoms'_eV": 1.01, "nearest_atoms": "3 As + 1 Al at 2.64–2.66 Å", "ang_off_its_site": 0.16, "host_atoms_that_moved_over_0.3_bonds": 0, "Lowdin_charge_e": 0.13, "moment_added_to_the_cell_muB": 0.0, "atoms": ["In 0.00 0.00 0.00", "As -0.63 2.55 -0.25", "Al 2.34 0.06 1.23", "As -1.48 -1.01 1.96", "As -1.24 -0.94 -2.16", "Al 1.67 3.26 -0.29", "As 3.65 -0.95 -0.55", "Al -0.27 -0.14 3.85", "Al -0.88 -3.38 1.81", "Al -1.70 3.22 1.79", "As 0.51 -4.03 -0.20", "As 2.80 2.42 1.70", "Al -0.85 -3.36 -2.20", "As 2.03 -0.96 3.48", "Al -3.72 -0.14 1.83", "Al -3.58 -0.13 -2.20", "Al -0.27 -0.15 -4.24", "Al -1.70 3.23 -2.29", "As 2.78 2.39 -2.31"]}, "in_the_perfect_crystal": {"nearest_atoms": "4 As at 2.60–2.61 Å", "ang_off_its_site": 0.0, "host_atoms_that_moved_over_0.3_bonds": 0, "Lowdin_charge_e": 0.29, "moment_added_to_the_cell_muB": 0.0, "relaxation_volume_from_the_cell's_pressure_ang3": 9.7, "atoms": ["In 0.00 0.00 0.00", "As 1.23 -0.87 2.12", "As 1.23 -0.87 -2.12", "As 0.00 2.60 0.00", "As -2.46 -0.87 0.00", "Al 0.00 0.00 4.05", "Al 0.00 0.00 -4.05", "Al 2.34 3.31 0.00", "Al 3.51 0.00 2.03", "Al 3.51 0.00 -2.03", "Al -2.34 -3.31 0.00", "Al -1.17 3.31 2.03", "Al -3.51 0.00 2.02", "Al 1.17 -3.31 2.03", "Al 1.17 -3.31 -2.03", "Al -1.17 3.31 -2.03", "Al -3.51 0.00 -2.03"]}}, "run_times": ["r²SCAN relaxation of the host alone in the dipole's cell, with a search for lower electronic states, in our DFT code (576 atoms): 30 s on one H100.", "a search of a defect's sites and shapes, with the learned potential PET-MAD, 2 runs (576 atoms): 173 to 407 s each on 16 vCPUs (AMD EPYC).", "r²SCAN relaxation of the defect in the dipole's cell, with a search for lower electronic states, in our DFT code, 29 runs (576 atoms): 29 to 86 s each on one H100.", "relaxations with a learned potential, and not DFT, 8 runs (576 atoms): 4 to 7 s each on one shared H100.", "r²SCAN relaxation of the host after the guest has left, in the dipole's cell, with a search for lower electronic states, in our DFT code, 2 runs (576 atoms): 43 to 50 s each on one H100.", "HSE06 single point of the defect in the dipole's cell, with a search for lower electronic states, in our DFT code, 5 runs (576 atoms): 49 to 54 s each on one H100.", "HSE06 single point of the host alone in the dipole's cell, with a search for lower electronic states, in our DFT code (576 atoms): 49 s on one H100.", "r²SCAN relaxation of carriers that the clean core traps, in the dipole's cell, with a search for lower electronic states, in our DFT code, 2 runs (576 atoms): 29 to 52 s each on one H100.", "HSE06 single point of carriers that the clean core traps, in the dipole's cell, with a search for lower electronic states, in our DFT code (576 atoms): 49 s on one H100.", "dielectric-dependent r²SCAN hybrid single point of the defect in the dipole's cell, with a search for lower electronic states, in our DFT code (576 atoms): 69 s on one H100.", "dielectric-dependent r²SCAN hybrid single point of the host alone in the dipole's cell, with a search for lower electronic states, in our DFT code (576 atoms): 77 s on one H100.", "r²SCAN relaxation of the host alone in the perfect supercell, with a search for lower electronic states, in our DFT code (576 atoms): 24 s on one H100.", "r²SCAN relaxation of the defect in the perfect supercell, with a search for lower electronic states, in our DFT code, 4 runs (576 atoms): 26 to 35 s each on one H100.", "HSE06 single point of the defect in the perfect supercell, with a search for lower electronic states, in our DFT code (576 atoms): 51 s on one H100.", "HSE06 single point of the host alone in the perfect supercell, with a search for lower electronic states, in our DFT code (576 atoms): 50 s on one H100.", "dielectric-dependent r²SCAN hybrid single point of the defect in the perfect supercell, with a search for lower electronic states, in our DFT code (576 atoms): 71 s on one H100.", "dielectric-dependent r²SCAN hybrid single point of the host alone in the perfect supercell, with a search for lower electronic states, in our DFT code (576 atoms): 72 s on one H100."]}